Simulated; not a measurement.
{"formula": "Hg3ZrSe2Cl6", "space_group": "P2_1/c", "property": "large polarons", "method": {"name": "r²SCAN+rVV10, by Fröhlich's model and Feynman's solution of it, from the band masses, the Born charges and the vibrations at Γ, with the response to a field in r²SCAN", "program": "dft", "known_error": "In our tests on six simple semiconductors and halides, the electrons' coupling lay within 20% of the value that follows from measurements in five (listed by Devreese, arXiv:cond-mat/0004497) and was half of it in CuCl (whose measured phonon we took from memory), and holes, edges of d or f bands and compounds of Pb, Bi or Po weren't tested."}, "notes": ["Spin–orbit coupling is left out. Where an edge is made of the levels of Hg or Se, other than s levels, it can change that carrier's mass severalfold, and the other values change with the mass.", "Masses are in electron masses, at the polar phonons' energy from each band edge, and α is the Fröhlich coupling. The model leaves out short-range forces, which can trap a carrier whatever its α.", "Here k is in the reciprocal vectors of the cell that is given.", "The remaining notes are on the crystal's structure and ground state.", "The gap of a halide in r²SCAN+rVV10 is typically 25 to 35% too narrow, by our tests."], "caution": "Some of these results are doubtful; see the notes after them.", "structure": {"cell": {"a": 6.549, "b": 7.509, "c": 13.154, "beta": 92.37}, "sites": [["Hg", "2a", 0, 0, 0], ["Hg", "4e", 0.0039, 0.1984, 0.264], ["Zr", "2d", 0.5, 0, 0.5], ["Se", "4e", 0.1885, 0.5394, 0.6699], ["Cl", "4e", 0.1784, 0.6468, 0.9411], ["Cl", "4e", 0.3508, 0.0564, 0.6666], ["Cl", "4e", 0.3637, 0.2148, 0.9319]], "relaxed_in": "r²SCAN+rVV10", "starting_structure": "a measured one from the Crystallography Open Database"}, "values": {"electron_frohlich_coupling": 3.75, "electron_polaron_binding_meV": 78, "electron_polaron_mass_m_e": 2.4, "hole_frohlich_coupling": 5.03, "hole_polaron_binding_meV": 106, "hole_polaron_mass_m_e": null, "mean_longitudinal_polar_phonon_meV": 20}, "ground_state": {"method": "r²SCAN+rVV10", "program": "dft", "energy_above_hull_meV_per_atom": 0, "magnetic_order": "none"}, "notes_on_the_results": {"notes": ["ε∞ is 4.72 and ε₀ is 12.6, and 1/ε∞ − 1/ε₀, as a mean over directions, is 0.133. The longitudinal polar modes that screen most lie between 8 and 40 meV. One mean stands for them only roughly.", "Electrons, at the zone-boundary point k = (0.5, 0.5, −0.5): the conductivity mass is 0.98, and α uses ⟨√m⟩² = 1.0, over 2 bands. Summed over the polar modes, α is 3.75, and with a mean phonon of 20 meV the length √(ħ/2mω) is 13.9 Å. The polaron is bound by 77.7 meV, and its mass is 2.4. The bands' mixing, which is left out, would make the polaron heavier. Another valley at the zone-boundary point k = (0.5, 0, 0), 0.06 eV further from the gap, is left out.", "Holes, at a point near k = (0.09, 0, 0.47): the conductivity mass is 1.6, and α uses ⟨√m⟩² = 1.9. Summed over the polar modes, α is 5.03, and with a mean phonon of 19 meV the length √(ħ/2mω) is 10.1 Å. The polaron is bound by 106 meV, and its mass is 13. With the band's anisotropy, the coupling is taken to add to the polaron's mass as α = 6.19 would in a round band. By direction and band, the masses run from about 0.81 to 3.6 or more, so one mass stands for them only roughly. The polaron's mass counts as no value, since at so strong a coupling it rises steeply with any error in α, and the carrier may trap itself."]}, "run_times": {"this_property": ["r²SCAN+rVV10 finite-difference Γ-point phonons with their ground state (24 atoms, 18 k-points): 4.0 min on 16 vCPUs (AMD EPYC).", "r²SCAN DFPT permittivity and Born charges with their ground state (24 atoms, 18 k-points, further k-points of its own for the field's response): 1.7 min on 4 vCPUs (Intel Xeon 6975P-C).", "r²SCAN+rVV10 single point with band energies, 5 runs (24 atoms, 18 k-points): from 8 s (bands at 21 k-points) to 70 s (bands at 197 k-points) on 16 vCPUs, summing to 2.8 min.", "r²SCAN+rVV10 single point with band energies (24 atoms, 18 k-points, bands at 1 k-point): 10 s on 4 vCPUs (AMD EPYC).", "Together these used 1.9 vCPU-hours."]}}